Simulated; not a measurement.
{"formula": "Ti4CrZn3", "space_group": "P4/mmm", "property": "plasma frequency and Fermi velocity", "method": {"name": "r²SCAN", "program": "The DFT code and BoltzTraP2 26.3.1", "known_error": "In our tests on 28 metals, its plasma frequencies missed the measured ones by 13% in the median and were mostly too high, most of all in the magnets Fe and FeSn, at 1.7 and 2.6 times the measured."}, "notes": ["BoltzTraP2 interpolated the bands from 638 irreducible k-points. The sums over the Fermi surface are at 300 K, without spin–orbit coupling. The plasma frequency is Drude's, unscreened. All electrons are taken to have one mean free path λ, which isn't calculated. Correlations that make electrons heavier are left out.", "These are the figures of the magnetic order that is given, and can change much with that order.", "The remaining notes are on the crystal's structure and ground state.", "r²SCAN puts the magnetic metals Cr, Fe and Co too low in energy beside many of their compounds, so one that has been made can seem unstable, most of all where that element is among its competing phases.", "r²SCAN can give a metal moments that are too large, or that the real one lacks, and can choose the wrong order."], "structure": {"cell": {"a": 3.072, "c": 12.866}, "sites": [["Ti", "2g", 0, 0, 0.1135], ["Ti", "2g", 0, 0, 0.3709], ["Cr", "1c", 0.5, 0.5, 0], ["Zn", "1d", 0.5, 0.5, 0.5], ["Zn", "2h", 0.5, 0.5, 0.2411]], "relaxed_in": "r²SCAN", "starting_structure": "a calculated one from the Alexandria database"}, "values": {"plasma_frequency_eV": 2.73, "rms_fermi_velocity_1e5_m_per_s": 2.98, "resistivity_times_mean_free_path_1e-16_ohm_m2": 20.9, "lowest_plasma_frequency_eV": 0.65, "highest_plasma_frequency_eV": 3.31, "resistivity_times_mean_free_path_along_best_axis_1e-16_ohm_m2": 14.3, "resistivity_times_mean_free_path_along_worst_axis_1e-16_ohm_m2": 231}, "ground_state": {"method": "r²SCAN", "program": "dft", "energy_above_hull_meV_per_atom": 28, "magnetic_order": "antiferromagnetic"}, "notes_on_the_results": {"notes": ["The plasma frequency is 3.31 eV in the ab plane and 0.65 along c, with a root mean square of 2.73. On their own k-mesh, these sums have 0.49 states per eV and atom at the Fermi level.", "The resistivity times λ is 14.3 × 10⁻¹⁶ Ω m² in the ab plane and 231 along c, with a harmonic mean of 20.9."]}, "run_times": {"this_property": ["r²SCAN single point with band energies, 7 runs (16 atoms, 392 k-points, spin-polarised): from 22 s (bands at 55 k-points) to 70 s (bands at 320 k-points) on 16 vCPUs (AMD EPYC), summing to 5.6 min.", "BoltzTraP2, band interpolation and Boltzmann transport, 4 runs (16 atoms, 20 bands): from 6 s (108 irreducible k-points) to 10 s (638 irreducible k-points) on 4 vCPUs (AMD EPYC), summing to 31 s.", "Together these used 92 vCPU-minutes."]}}